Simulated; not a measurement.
{"formula": "Ca3Ni8Sn", "space_group": "R3m", "property": "Mössbauer parameters", "of": {"nucleus": "119Sn"}, "method": {"name": "r²SCAN", "program": "dft", "known_error": "In our tests its isomer shifts missed 27 measured ones by 0.12 mm/s on average, and its splittings were typically a quarter off, and too large for tin(II)."}, "notes": ["The parameters are for atoms at rest. Velocities are for the γ ray of 23.87 keV. The splitting has the sign of eQVzz, for the excited level's tabulated quadrupole moment Q of −132 mb (Stone, IAEA, INDC(NDS)-0833, 2021).", "The hyperfine field rests on the calculated magnetic order, leaves out its orbital and dipolar parts, and isn't given as a value. At Sb in Pd₂MnSb it was 15% too large (Phys. Rev. C 13, OSTI 7362589).", "The isomer shift is against CaSnO₃ or SnO₂, from the density at the nucleus by a straight line that is fitted to the measured shifts of 27 sites. How well it ranks similar crystals hasn't been tested.", "Spin–orbit coupling is left out, which can move the gradients at and beside Sn. In our tests it moved some heavy elements' by next to nothing, and Bi's in Bi₂Se₃ by over half.", "The gradients are those of the magnetic state, whose order, uneven filling of the orbitals or slight distortion can give a site a gradient or an asymmetry that the structure's symmetry forbids."], "caution": "The crystal's structure or ground state is in some doubt; see the notes after the results.", "structure": {"cell": {"a": 4.979, "c": 24.462}, "sites": [["Ca", "3a", 0, 0, 0], ["Ca", "3a", 0, 0, 0.1258], ["Ca", "3a", 0, 0, 0.501], ["Ni", "3a", 0, 0, 0.3126], ["Ni", "3a", 0, 0, 0.8124], ["Ni", "9b", 0.165, 0.835, 0.8985], ["Ni", "9b", 0.1696, 0.8304, 0.3939], ["Sn", "3a", 0, 0, 0.6248]], "relaxed_in": "r²SCAN", "starting_structure": "a calculated one from the Alexandria database"}, "values": {"sites": {"Sn": {"isomer_shift_mm_per_s": 1.83, "quadrupole_splitting_mm_per_s": -0.07, "Vzz_1e21_V_per_m2": 0.86, "asymmetry": 0, "Vzz_axis": "along c (towards a neighbouring Ca)", "contact_hyperfine_field_T": null}}}, "ground_state": {"method": "r²SCAN", "program": "dft", "energy_above_hull_meV_per_atom": 93, "magnetic_order": "ferromagnetic", "kind_of_order_is_decided_in_this_method": false}, "notes_on_the_results": {"notes": ["At Sn the calculation gives a contact hyperfine field of +2.3 T, counted as positive along the crystal's net spin moment.", "By Löwdin's projections, Sn's valence shell holds 1.46 s and 2.98 p electrons, of which the p orbital along the axis of Vzz holds 0.98 electrons, and the two across it 1.00 each on average. These counts move charge from anions to cations, so they compare only between sites with like neighbours, and to about 0.03 electron. In our tests an imbalance of under 0.2 electron followed the gradient poorly. In a few test crystals an s electron was worth about +3.6 mm/s of shift, and a p electron −0.4.", "The remaining notes are on the crystal's structure and ground state.", "The magnetic order is undecided, since the lowest states are too close to rank with confidence. DFT often gives a metal weak moments that the real one lacks, so this one's may not be real."]}, "run_times": {"this_property": ["r²SCAN single point with electric field gradients, 2 runs (12 atoms, spin-polarised): 2.0 min (500 k-points) and 3.9 min (1,323 k-points) on 16 vCPUs (Intel Xeon).", "r²SCAN single point (12 atoms, 500 k-points, spin-polarised): 67 s on 16 vCPUs (AMD EPYC).", "Together these used 1.9 vCPU-hours."]}}